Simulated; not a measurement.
{"formula": "La4Bi2O9", "space_group": "P1", "property": "surface energy and band edges", "of": {"face": "(1 -1 2)", "terminations": ["2 O, with O at 0.10 Å beneath it as cut", "O, with O at 1.14 Å, 2 O at 1.32 Å and BiO at 1.87 Å beneath it as cut"]}, "method": {"name": "r²SCAN on a slab", "program": "dft"}, "notes": ["The cut parts a slightly buckled plane of atoms, and a face that ends in the whole plane can have very different values.", "The cut breaks 6.7 La–O (2.28 to 2.69 Å) and 3.3 Bi–O (2.10 to 2.38 Å) bonds per nm², for the two new faces together.", "The slab's two sides differ, so its energy and stress are their means, and any pair of numbers is in the order of the terminations.", "The slab is bare and stoichiometric. A learned potential (PET-OMat) chose its cut.", "The values leave out spin–orbit coupling.", "The remaining notes are on the crystal's structure and ground state.", "With spin–orbit coupling a gap in r²SCAN is usually too narrow, so it needn't be nearer the real one than the gap without."], "caution": "Some of these results are doubtful; see the notes after them.", "structure": {"cell": {"a": 5.815, "b": 5.842, "c": 9.325, "alpha": 108.78, "beta": 93.94, "gamma": 92.45}, "sites": [["La", "1a", 0, 0, 0], ["La", "1a", 0.0092, 0.3597, 0.723], ["La", "1a", 0.0465, 0.6783, 0.3611], ["La", "1a", 0.5638, 0.4941, 0.0176], ["Bi", "1a", 0.4609, 0.8434, 0.7441], ["Bi", "1a", 0.6219, 0.0811, 0.3179], ["O", "1a", 0.1668, 0.598, 0.5796], ["O", "1a", 0.2702, 0.1703, 0.8591], ["O", "1a", 0.2928, 0.7077, 0.9003], ["O", "1a", 0.3832, 0.7468, 0.2599], ["O", "1a", 0.7608, 0.6578, 0.844], ["O", "1a", 0.7666, 0.1747, 0.8648], ["O", "1a", 0.8241, 0.8332, 0.1748], ["O", "1a", 0.837, 0.3302, 0.2028], ["O", "1a", 0.8519, 0.0498, 0.4926]], "relaxed_in": "r²SCAN", "starting_structure": "a calculated one from the Materials Project", "slab": {"atoms": 90, "thickness_A": 20.0, "surface_cell": {"a": 8.06, "b": 11.41, "gamma": 103.2}}}, "values": {"mean_surface_energy_J_per_m2": null, "ionisation_energy_eV": null, "electron_affinity_eV": null}, "ground_state": {"method": "r²SCAN", "program": "dft", "energy_above_hull_meV_per_atom": 96, "magnetic_order": "none"}, "notes_on_the_results": {"notes": ["As cut, the slab has an electric field inside, from a polar cut or from charge that passes between its sides, and it wasn't relaxed. Another termination of this face needn't have one. Such a field tilts a slab's levels, and makes its energy depend on its thickness. So its figures are unreliable, and none is given as a value.", "The remaining notes are on the crystal's structure and ground state.", "The crystal's relaxation moved far from the starting structure.", "Without spin–orbit coupling, a wide gap in r²SCAN of an oxide of Bi is typically within about 10% of the measured edge of absorption."], "on_the_method": {"known_error": "None applies, since it gives no value."}}, "run_times": {"this_property": ["The learned potential PET-OMat, first guess at the structure, which DFT may not use (15 atoms): 17 s on 4 vCPUs (Intel Xeon).", "The learned potential PET-OMat, screening and relaxations of candidate slabs, 5 runs (at most 128 atoms): from 1.8 min (1 face) to 8.7 min (16 faces) on 16 vCPUs, summing to 16 min.", "r²SCAN single point, 20 runs: from 17 s (30 atoms, 32 k-points) to 7.9 min (90 atoms, 35 k-points, cell with vacuum) on 16 vCPUs (Intel Xeon), summing to 51 min.", "r²SCAN single point, 6 runs: from 21 s (15 atoms, 48 k-points) to 72 s (30 atoms, 6 k-points, cell with vacuum) on 4 vCPUs (Intel Xeon), summing to 3.6 min.", "r²SCAN single point (180 atoms, 20 k-points, cell with vacuum): 8.0 min on 32 vCPUs (AMD EPYC).", "r²SCAN relaxation in a fixed cell, 2 runs (6 k-points, cell with vacuum): 33 s (30 atoms, 9 steps) and 51 s (45 atoms, 10 steps) on 16 vCPUs (Intel Xeon).", "r²SCAN single point with band energies (45 atoms, 12 k-points, bands at 22 k-points, cell with vacuum): 99 s on 16 vCPUs (Intel Xeon).", "r²SCAN single point with band energies, 2 runs (15 atoms, bands at 1 k-point): 15 s (24 k-points) and 26 s (36 k-points) on 4 vCPUs (Intel Xeon).", "HSE06 single point with band energies (15 atoms, 36 k-points, bands at 3 k-points): 42 s on 16 vCPUs (AMD EPYC).", "HSE06 single point (30 atoms, 6 k-points, cell with vacuum): 77 s on 16 vCPUs (Intel Xeon).", "Together these used 24 vCPU-hours.", "These runs were for 7 cuts of its faces together."]}}